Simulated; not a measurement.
{"formula": "Ti3InGa2", "space_group": "P4/mmm", "property": "Bader charges", "method": {"name": "r²SCAN, with Bader's analysis of the density", "program": "our DFT code", "known_error": "In our tests on over 100 crystals, our DFT code's and VASP's mean charges of an element differed by 0.01 e in the median, and by about 0.3 e at most, in perchlorates, where our DFT code's match a calculation with all the electrons."}, "notes": ["A Bader charge is not an oxidation state: in a salt it's usually smaller, and in an alloy it also counts how the atoms share the space.", "Our own script averages the atoms' charges, and gives any maximum of the density on a bond between two like atoms of a non-metal or metalloid to those atoms.", "Electrons between the atoms, as in an electride, count as an atom's unless the density has a maximum there."], "structure": {"cell": {"a": 2.878, "c": 12.035}, "sites": [["Ti", "1a", 0, 0, 0], ["Ti", "2g", 0, 0, 0.3129], ["In", "1d", 0.5, 0.5, 0.5], ["Ga", "2h", 0.5, 0.5, 0.1582]], "relaxed_in": "r²SCAN", "starting_structure": "a calculated one from the Alexandria database"}, "values": {"mean_charges_e": {"Ti": 0.92, "In": -0.77, "Ga": -1.0}, "mean_basin_volumes_Å3": {"Ti": 12.6, "In": 23.1, "Ga": 19.4}}, "ground_state": {"method": "r²SCAN", "program": "our DFT code", "energy_above_hull_meV_per_atom": 23, "magnetic_order": "none"}, "run_times": {"this_property": ["Our DFT code, r²SCAN single point with Bader charges (6 atoms, 900 k-points): 16 s on 4 vCPUs (AMD EPYC)."]}}